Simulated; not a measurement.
{"formula": "Y2ZrIr2", "space_group": "Immm", "property": "orbital make-up of the electronic states", "method": {"name": "r²SCAN, with Löwdin's projections of the states", "program": "our DFT code", "known_error": "In our tests on 61 crystals, our DFT code and VASP agreed within 0.05 eV on a centre and 1 point on a share nine times in ten, but another choice of orbitals often changes a share by 10 to 60% of itself, and typically moves a centre by 0.1 eV, or by 0.3 for an early metal's d and 0.7 for a metal's p."}, "notes": ["Our DFT code projects the states on free atoms' orbitals, made orthogonal by Löwdin's method, and our own script averages over energy, so counts and shares are approximate.", "A shell's centre is the mean energy of the middle 80% of its filled states, over all its element's atoms, and its marks are the means around their 10% and 90% points. Its count includes its share of the bonds, so a formally empty shell has one too.", "Energies are from the Fermi level, and states are counted down to −12 eV, or −17 for Y 4d and Zr 4d. A shell may have gaps between its marks, so its centre is a mean and needn't be a level. Weight in a distant band can pull a mark far out, and the centre too.", "Densities of states are of both spins, and are converged to about 5%, except beside narrow peaks and in dips. Those at the Fermi level are averaged over about 0.1 eV, so beside a steep edge they take in its tail.", "The rest of the states lies in shells that aren't named, such as most elements' outer s, or in no orbital, as between the atoms. Most metals' empty p shells aren't projected on, so their neighbours' counts and shares take in part of that weight.", "The d shell of Y is wide enough to take in part of the neighbours' states, so its weight in the filled states and at the Fermi level can be too high.", "These states are calculated without spin–orbit coupling, which would split Ir 5d."], "values": {"filled_shells": {"Y 4d": {"electrons_per_atom": 2.0, "centre_eV": -2.26, "lower_mark_eV": -4.3, "upper_mark_eV": -0.2}, "Zr 4d": {"electrons_per_atom": 3.1, "centre_eV": -2.28, "lower_mark_eV": -4.3, "upper_mark_eV": -0.2}, "Ir 5d": {"electrons_per_atom": 8.0, "centre_eV": -2.95, "lower_mark_eV": -4.2, "upper_mark_eV": -1.5}}, "states_at_the_fermi_level_per_eV_per_atom": 0.73, "mean_states_per_eV_per_atom_in_ranges_from_the_fermi_level": {"−1.5 to 0 eV": 0.66, "−0.3 to 0 eV": 0.91, "0 to 0.3 eV": 0.65, "0 to 1.5 eV": 0.85}, "shares_at_the_fermi_level_percent": {"Y 4d": 33, "Zr 4d": 33, "Ir 5d": 15, "the rest": 19}, "states_at_the_fermi_level_per_eV_per_atom_of_its_element": {"Y 4d": 0.6, "Zr 4d": 1.19, "Ir 5d": 0.28}}, "structure": {"cell": {"a": 4.154, "b": 5.92, "c": 9.031}, "sites": [["Y", "4i", 0, 0, 0.2962], ["Zr", "2b", 0, 0.5, 0.5], ["Ir", "4g", 0, 0.2802, 0]], "relaxed_in": "r²SCAN", "starting_structure": "a calculated one from the Alexandria database"}, "ground_state": {"method": "r²SCAN", "program": "our DFT code", "energy_above_hull_meV_per_atom": 48, "magnetic_order": "none"}, "notes_on_the_results": {"notes": ["Within 1.5 eV of the Fermi level the density of states, per eV and atom and averaged over about 0.1 eV, is highest (1.05) at +0.55 eV. Within 1.5 eV of the Fermi level it is lowest (0.37) at −0.70 eV."]}, "run_times": {"this_property": ["Our DFT code, r²SCAN single point with density of states (5 atoms, 10×10×10 k-mesh, 19×19×19 k-mesh for the density of states): 32 s on 16 vCPUs (AMD EPYC)."]}}